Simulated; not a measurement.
{"formula": "Nb2VB2", "space_group": "P4/mbm", "property": "Bader charges", "method": {"name": "r²SCAN, with Bader's analysis of the density", "program": "our DFT code", "known_error": "In our tests on over 100 crystals, our DFT code's and VASP's mean charges of an element differed by 0.01 e in the median, and by about 0.3 e at most, in perchlorates, where our DFT code's match a calculation with all the electrons."}, "notes": ["A Bader charge is not an oxidation state: in a salt it's usually smaller, and in an alloy it also counts how the atoms share the space.", "Our own script averages the atoms' charges, and gives any maximum of the density on a bond between two like atoms of a non-metal or metalloid to those atoms.", "Electrons between the atoms, as in an electride, count as an atom's unless the density has a maximum there."], "values": {"mean_charges_e": {"Nb": 1.02, "V": 0.67, "B": -1.36}, "mean_basin_volumes_Å3": {"Nb": 13.1, "V": 10.8, "B": 10.8}}, "structure": {"cell": {"a": 6.014, "c": 3.25}, "sites": [["Nb", "4g", 0.1807, 0.6807, 0], ["V", "2b", 0, 0, 0.5], ["B", "4h", 0.3916, 0.8916, 0.5]], "relaxed_in": "r²SCAN", "starting_structure": "a calculated one from the Open Quantum Materials Database"}, "ground_state": {"method": "r²SCAN", "program": "our DFT code", "energy_above_hull_meV_per_atom": 0, "magnetic_order": "none"}, "run_times": {"this_property": ["Our DFT code, r²SCAN single point with Bader charges (10 atoms, 704 k-points): 25 s on 4 vCPUs (AMD EPYC)."]}}